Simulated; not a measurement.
{"material": "amorphous Ga₀.₈Si₀.₂O₁.₁₆N₀.₂₉ on GaAs", "family": "amorphous insulators on silicon, germanium and other cubic channels", "design": {"channel": "GaAs", "host": "Ga", "guest": "Si", "share": 0.2, "nitrogen": 0.2}, "what": "one periodic stack of amorphous Ga₀.₈Si₀.₂O₁.₁₆N₀.₂₉ and GaAs(001), with two interfaces", "formula": "Ga100As40N22O83Si13", "method": "A stack is periodic, with two abrupt interfaces on GaAs(001), and has no native oxide, interlayer, hydrogen or fixed charge. Both of the channel's faces end in Ga. The insulator has just enough extra anions to take the electrons of the faces' cut bonds. The insulator was melted and quenched between the faces by the learned potential PET-MAD, with every mass set to 25 u, under restraints that keep the channel whole, its back bonds free of anions, the anions apart and the film unpolarised. Then r²SCAN relaxed it for up to about eight steps at one k-point, with the channel's inner planes held, and lined up the two sides by the potentials at their atoms. The insulator's edges are medians over 6 cells of the glass alone, which PET-MAD quenched and r²SCAN relaxed. They are from PBE0 with 1/ε∞ of exact exchange, in one snapshot of PET-MAD's zero-point and 300 K vibrations. The channel's edges are HSE06's at r²SCAN's lattice, with the valence edge raised as spin–orbit coupling raises r²SCAN's. The code is our DFT code, but for the channel's lattice and spin–orbit shift and the glass's ε∞, which are VASP's.", "check_against_measurements": {"summary": "This method failed its check, against internal photoemission from one group on 12 channels and photoemission from seven groups on silicon. Between channels, a change in the insulator's conduction edge over the channel's valence edge was 0.68 eV off (root mean square), where 0.5 was allowed and predicting no change gives 0.70. A change of insulator was 0.69 eV off for electrons, against 0.64, and 0.87 for holes, against 0.92. Without silica, both were about twice as far off as predicting no change. Against internal photoemission, the conduction edges of insulators other than silica lay 0.5 eV too low on silicon, on average, and 0.5 eV too high on germanium. Barriers for holes were 0.7 eV too high on average, and Al₂O₃'s and HfO₂'s on silicon 0.9 to 2.3 eV too high. Nine of the alloy channels weren't compared, SiGe among them. The channel's gap, which the barrier for electrons subtracts, is unchecked, as are the density, the permittivity and the bonds.", "properties": {}}, "caveats": ["The potential feels no long-range field, and it sets where the ions near the interface end up, and so the interface's dipole. Melting eight pairs again in r²SCAN moved their mean barriers by up to 0.7 eV, and the standard errors leave that out.", "A stack has a gap if r²SCAN gives it over 0.3 eV at its one k-point. The others are averaged in, and the mean is unsound if they are the majority.", "By our own rule, a cell is partly crystallised if its cations' strongest Bragg peak is over half a perfect crystal's. Glassy ones have 0.15 to 0.4 of it, and some lie between.", "The hybrid's gaps of these glasses can miss those of real films by about 2 eV either way. Silica's is 9.9 eV against a measured 8.9 (Afanas'ev and Stesmans, 2000)."], "this_stack": {"electron_barrier_ev": -0.044, "hole_barrier_ev": 3.16, "r2scan_gap_at_one_k_point_ev": 0.704}, "mean_of_all_stacks": {"electron_barrier_ev": 0.278, "hole_barrier_ev": 2.839, "percent_with_a_gap": 100.0}, "partly_crystallised": false, "strongest_bragg_peak_of_the_cations": 0.141, "mean_atom_of_the_channel_faces": {"bonds_to_insulator_anions": 1.938, "bonds_to_insulator_cations": 0.25, "bonds_along_the_face": 0.0, "share_with_under_four_bonds": 0.062}, "largest_force_left_ev_angstrom": 0.234, "quench_ps": 13.8, "structure_from_learned_potential": {"lattice_angstrom": [[11.336, 0.0, 0.0], [0.0, 11.336, 0.0], [0.0, 0.0, 33.623]], "sites_fractional": [["Ga", 0.9742, 0.9576, 0.4161], ["Ga", 0.2684, 0.2789, 0.4259], ["Ga", 0.9881, 0.5049, 0.4256], ["Ga", 0.2999, 0.7656, 0.4223], ["Ga", 0.4888, 0.0154, 0.4158], ["Ga", 0.7825, 0.278, 0.4208], ["Ga", 0.4852, 0.4732, 0.4237], ["Ga", 0.7445, 0.7768, 0.4204], ["As", 0.1257, 0.3874, 0.383], ["As", 0.3671, 0.1422, 0.3777], ["As", 0.1384, 0.8667, 0.3825], ["As", 0.3881, 0.6205, 0.3788], ["As", 0.6289, 0.3711, 0.3801], ["As", 0.8834, 0.1249, 0.3813], ["As", 0.6247, 0.8907, 0.3751], ["As", 0.8671, 0.632, 0.3823], ["Ga", 0.0093, 0.2565, 0.3389], ["Ga", 0.2502, 0.0036, 0.3379], ["Ga", 0.0005, 0.7476, 0.3387], ["Ga", 0.2508, 0.504, 0.3384], ["Ga", 0.504, 0.2506, 0.3365], ["Ga", 0.7553, 0.0061, 0.3356], ["Ga", 0.5048, 0.7519, 0.3367], ["Ga", 0.75, 0.5022, 0.3382], ["As", 0.125, 0.125, 0.295], ["As", 0.375, 0.375, 0.295], ["As", 0.125, 0.625, 0.295], ["As", 0.375, 0.875, 0.295], ["As", 0.625, 0.125, 0.295], ["As", 0.875, 0.375, 0.295], ["As", 0.625, 0.625, 0.295], ["As", 0.875, 0.875, 0.295], ["Ga", 0.0, 0.0, 0.2529], ["Ga", 0.25, 0.25, 0.2529], ["Ga", 0.0, 0.5, 0.2529], ["Ga", 0.25, 0.75, 0.2529], ["Ga", 0.5, 0.0, 0.2529], ["Ga", 0.75, 0.25, 0.2529], ["Ga", 0.5, 0.5, 0.2529], ["Ga", 0.75, 0.75, 0.2529], ["As", 0.125, 0.375, 0.2107], ["As", 0.375, 0.125, 0.2107], ["As", 0.125, 0.875, 0.2107], ["As", 0.375, 0.625, 0.2107], ["As", 0.625, 0.375, 0.2107], ["As", 0.875, 0.125, 0.2107], ["As", 0.625, 0.875, 0.2107], ["As", 0.875, 0.625, 0.2107], ["Ga", 0.0, 0.25, 0.1686], ["Ga", 0.25, 0.0, 0.1686], ["Ga", 0.0, 0.75, 0.1686], ["Ga", 0.25, 0.5, 0.1686], ["Ga", 0.5, 0.25, 0.1686], ["Ga", 0.75, 0.0, 0.1686], ["Ga", 0.5, 0.75, 0.1686], ["Ga", 0.75, 0.5, 0.1686], ["As", 0.125, 0.125, 0.1264], ["As", 0.375, 0.375, 0.1264], ["As", 0.125, 0.625, 0.1264], ["As", 0.375, 0.875, 0.1264], ["As", 0.625, 0.125, 0.1264], ["As", 0.875, 0.375, 0.1264], ["As", 0.625, 0.625, 0.1264], ["As", 0.875, 0.875, 0.1264], ["Ga", 0.9992, 0.0036, 0.0843], ["Ga", 0.2495, 0.2536, 0.0825], ["Ga", 0.0008, 0.5021, 0.0826], ["Ga", 0.2493, 0.7508, 0.0844], ["Ga", 0.5039, 0.0026, 0.083], ["Ga", 0.7494, 0.2466, 0.0834], ["Ga", 0.5001, 0.5023, 0.0842], ["Ga", 0.7453, 0.7521, 0.084], ["As", 0.1357, 0.3873, 0.0394], ["As", 0.3805, 0.1284, 0.0405], ["As", 0.1262, 0.879, 0.0441], ["As", 0.3838, 0.6361, 0.0417], ["As", 0.6231, 0.3755, 0.0427], ["As", 0.8745, 0.1215, 0.0396], ["As", 0.6357, 0.8843, 0.0392], ["As", 0.8683, 0.6291, 0.0428], ["Ga", 0.9862, 0.2708, 0.0037], ["Ga", 0.2601, 0.9896, 0.002], ["Ga", 0.9968, 0.7569, 0.0033], ["Ga", 0.2817, 0.5091, 0.9956], ["Ga", 0.4964, 0.2643, 0.9976], ["Ga", 0.796, 0.9631, 0.9936], ["Ga", 0.4919, 0.7791, 0.9994], ["Ga", 0.7592, 0.4887, 0.002], ["Si", 0.5576, 0.2336, 0.5582], ["Ga", 0.8159, 0.807, 0.4983], ["O", 0.5702, 0.3331, 0.5911], ["Ga", 0.6268, 0.7957, 0.6932], ["O", 0.3388, 0.5143, 0.6071], ["Ga", 0.3115, 0.6907, 0.9068], ["O", 0.3462, 0.9158, 0.7589], ["Ga", 0.7944, 0.5559, 0.559], ["O", 0.5835, 0.606, 0.8865], ["Ga", 0.0993, 0.2225, 0.7544], ["Ga", 0.4303, 0.1272, 0.8536], ["N", 0.5018, 0.3612, 0.8944], ["Si", 0.6472, 0.6423, 0.928], ["Si", 0.0186, 0.6301, 0.5141], ["Ga", 0.7734, 0.6452, 0.7496], ["N", 0.2332, 0.0477, 0.9498], ["Ga", 0.857, 0.7591, 0.8185], ["O", 0.2515, 0.7332, 0.6293], ["Ga", 0.6448, 0.3635, 0.9222], ["Ga", 0.1631, 0.2022, 0.5052], ["O", 0.5113, 0.473, 0.6621], ["Ga", 0.5379, 0.876, 0.4768], ["N", 0.1292, 0.8966, 0.8273], ["O", 0.768, 0.2235, 0.474], ["O", 0.4882, 0.5289, 0.8154], ["Ga", 0.9774, 0.8203, 0.716], ["N", 0.9224, 0.1298, 0.8433], ["O", 0.0962, 0.1541, 0.6533], ["O", 0.3846, 0.8333, 0.8925], ["Ga", 0.2433, 0.9753, 0.5646], ["Ga", 0.0966, 0.3859, 0.551], ["O", 0.4319, 0.1616, 0.5632], ["O", 0.4721, 0.9875, 0.8266], ["O", 0.054, 0.2933, 0.5947], ["Ga", 0.1868, 0.9154, 0.7753], ["Ga", 0.3622, 0.9683, 0.9298], ["Ga", 0.7673, 0.466, 0.8055], ["O", 0.0812, 0.5555, 0.7326], ["Ga", 0.7566, 0.0019, 0.5736], ["O", 0.3793, 0.8843, 0.9783], ["O", 0.9204, 0.7621, 0.6044], ["O", 0.7574, 0.8393, 0.6588], ["Ga", 0.2529, 0.5782, 0.6518], ["Ga", 0.356, 0.0755, 0.7408], ["O", 0.3158, 0.0822, 0.6885], ["N", 0.8499, 0.9081, 0.8508], ["Ga", 0.9879, 0.8464, 0.5635], ["O", 0.2429, 0.303, 0.9052], ["O", 0.513, 0.0896, 0.7536], ["O", 0.6762, 0.5139, 0.952], ["O", 0.2921, 0.8992, 0.5209], ["O", 0.6049, 0.2224, 0.9552], ["O", 0.273, 0.1591, 0.846], ["O", 0.7011, 0.2551, 0.7379], ["O", 0.2566, 0.6309, 0.7786], ["Ga", 0.5175, 0.3817, 0.8401], ["Si", 0.3873, 0.5968, 0.571], ["Ga", 0.827, 0.9997, 0.6598], ["Ga", 0.3264, 0.5487, 0.8165], ["Ga", 0.1098, 0.5975, 0.9352], ["O", 0.9007, 0.4038, 0.8327], ["Ga", 0.741, 0.0028, 0.7394], ["Ga", 0.4542, 0.359, 0.6297], ["O", 0.7359, 0.3706, 0.674], ["O", 0.6597, 0.6374, 0.5462], ["N", 0.0919, 0.9439, 0.5898], ["Ga", 0.6369, 0.7328, 0.5899], ["O", 0.9053, 0.8602, 0.9754], ["O", 0.0919, 0.9085, 0.6796], ["Ga", 0.7654, 0.8642, 0.9041], ["N", 0.3727, 0.383, 0.4501], ["N", 0.7443, 0.6205, 0.6216], ["Si", 0.3146, 0.763, 0.5115], ["Ga", 0.6446, 0.2275, 0.6852], ["O", 0.3017, 0.3969, 0.8354], ["O", 0.0406, 0.5764, 0.4706], ["O", 0.2593, 0.7134, 0.4711], ["Ga", 0.6247, 0.0947, 0.9194], ["O", 0.8756, 0.7691, 0.7619], ["N", 0.1917, 0.1291, 0.5552], ["O", 0.8724, 0.6569, 0.5195], ["N", 0.1568, 0.4489, 0.6641], ["O", 0.5086, 0.2095, 0.658], ["O", 0.5836, 0.5256, 0.4619], ["N", 0.2853, 0.5526, 0.9382], ["O", 0.1901, 0.1675, 0.4551], ["Ga", 0.1522, 0.0552, 0.6921], ["Ga", 0.4993, 0.9049, 0.7786], ["O", 0.2867, 0.6746, 0.5488], ["Ga", 0.9661, 0.5275, 0.8629], ["Si", 0.1886, 0.6521, 0.7379], ["O", 0.7317, 0.9858, 0.9411], ["O", 0.4927, 0.8213, 0.67], ["Ga", 0.382, 0.109, 0.6391], ["O", 0.7889, 0.3363, 0.9031], ["Ga", 0.8281, 0.3593, 0.7201], ["Si", 0.8449, 0.726, 0.6423], ["O", 0.12, 0.7845, 0.7451], ["O", 0.8821, 0.3915, 0.445], ["N", 0.737, 0.6353, 0.8097], ["Ga", 0.1355, 0.7485, 0.8523], ["Si", 0.4963, 0.8906, 0.8638], ["O", 0.0227, 0.2937, 0.5112], ["Ga", 0.6623, 0.519, 0.6605], ["O", 0.2673, 0.6468, 0.855], ["O", 0.5417, 0.2872, 0.5128], ["Si", 0.9634, 0.2678, 0.8265], ["O", 0.6928, 0.1063, 0.8685], ["O", 0.5549, 0.7154, 0.9547], ["O", 0.809, 0.4096, 0.5412], ["N", 0.0038, 0.4958, 0.9122], ["N", 0.3279, 0.9621, 0.6157], ["Ga", 0.1618, 0.185, 0.9375], ["O", 0.6641, 0.349, 0.8131], ["O", 0.4739, 0.6991, 0.5938], ["N", 0.2635, 0.3375, 0.5347], ["N", 0.6729, 0.77, 0.4725], ["O", 0.9826, 0.3425, 0.7071], ["Ga", 0.0072, 0.9873, 0.8438], ["N", 0.4806, 0.0347, 0.8983], ["O", 0.1865, 0.3447, 0.7384], ["O", 0.6446, 0.8895, 0.5826], ["O", 0.6754, 0.6418, 0.7058], ["O", 0.2755, 0.6483, 0.7008], ["O", 0.3845, 0.3712, 0.9772], ["O", 0.4854, 0.2335, 0.8166], ["Ga", 0.3989, 0.395, 0.5042], ["Ga", 0.5801, 0.6373, 0.4983], ["Ga", 0.4013, 0.8159, 0.6271], ["O", 0.8721, 0.3843, 0.9853], ["O", 0.9235, 0.7017, 0.682], ["O", 0.1008, 0.6442, 0.9861], ["O", 0.4203, 0.8719, 0.4344], ["Ga", 0.1667, 0.8706, 0.6326], ["Ga", 0.8699, 0.3388, 0.4982], ["Si", 0.3006, 0.2271, 0.5681], ["Si", 0.2301, 0.291, 0.8563], ["O", 0.0477, 0.5367, 0.5496], ["N", 0.0183, 0.2359, 0.9503], ["Ga", 0.0311, 0.1093, 0.6012], ["O", 0.9893, 0.6696, 0.8378], ["N", 0.3132, 0.2597, 0.6185], ["O", 0.0638, 0.7626, 0.524], ["O", 0.1459, 0.7429, 0.9079], ["O", 0.8184, 0.4868, 0.7533], ["O", 0.8576, 0.9171, 0.536], ["Ga", 0.3698, 0.41, 0.9229], ["O", 0.7055, 0.0725, 0.6894], ["N", 0.1724, 0.0752, 0.7499], ["Si", 0.1005, 0.4288, 0.71], ["O", 0.9613, 0.2549, 0.7788], ["O", 0.4636, 0.759, 0.5075], ["Si", 0.789, 0.0553, 0.839], ["O", 0.7305, 0.0678, 0.7925], ["O", 0.8774, 0.8638, 0.447], ["O", 0.4962, 0.7854, 0.8217], ["O", 0.4536, 0.5234, 0.5355], ["Ga", 0.5859, 0.6544, 0.8347], ["Ga", 0.6126, 0.2042, 0.7826], ["Ga", 0.9234, 0.3611, 0.9315], ["N", 0.8653, 0.0643, 0.6112], ["N", 0.5603, 0.0346, 0.4658], ["Ga", 0.631, 0.1548, 0.4911], ["O", 0.0917, 0.2989, 0.8443], ["O", 0.663, 0.1333, 0.5489], ["O", 0.6337, 0.8735, 0.7445], ["Ga", 0.1585, 0.3068, 0.6373], ["O", 0.8872, 0.9651, 0.7141], ["O", 0.7721, 0.7106, 0.9199], ["O", 0.6266, 0.8519, 0.8762]]}, "structure_after_r2scan": {"lattice_angstrom": [[11.336, 0.0, 0.0], [0.0, 11.336, 0.0], [0.0, 0.0, 33.623]], "sites_fractional": [["Ga", 0.9679, 0.9554, 0.4182], ["Ga", 0.2571, 0.2755, 0.4247], ["Ga", 0.9799, 0.5031, 0.4267], ["Ga", 0.2901, 0.7647, 0.4211], ["Ga", 0.4827, 0.0125, 0.4148], ["Ga", 0.7745, 0.2749, 0.4206], ["Ga", 0.4752, 0.4673, 0.4242], ["Ga", 0.7381, 0.7762, 0.4197], ["As", 0.119, 0.3893, 0.3829], ["As", 0.3623, 0.1415, 0.3774], ["As", 0.1314, 0.8675, 0.3825], ["As", 0.384, 0.6191, 0.3793], ["As", 0.6231, 0.3707, 0.3804], ["As", 0.8801, 0.1232, 0.382], ["As", 0.6203, 0.8901, 0.3744], ["As", 0.8626, 0.6314, 0.3829], ["Ga", 0.0071, 0.2549, 0.3391], ["Ga", 0.2477, 0.0019, 0.3378], ["Ga", 0.9978, 0.7462, 0.3388], ["Ga", 0.2488, 0.5027, 0.3384], ["Ga", 0.5016, 0.2491, 0.3365], ["Ga", 0.7544, 0.0054, 0.3358], ["Ga", 0.5014, 0.7486, 0.3367], ["Ga", 0.7474, 0.5, 0.3384], ["As", 0.125, 0.125, 0.295], ["As", 0.375, 0.375, 0.295], ["As", 0.125, 0.625, 0.295], ["As", 0.375, 0.875, 0.295], ["As", 0.625, 0.125, 0.295], ["As", 0.875, 0.375, 0.295], ["As", 0.625, 0.625, 0.295], ["As", 0.875, 0.875, 0.295], ["Ga", 0.0, 0.0, 0.2529], ["Ga", 0.25, 0.25, 0.2529], ["Ga", 0.0, 0.5, 0.2529], ["Ga", 0.25, 0.75, 0.2529], ["Ga", 0.5, 0.0, 0.2529], ["Ga", 0.75, 0.25, 0.2529], ["Ga", 0.5, 0.5, 0.2529], ["Ga", 0.75, 0.75, 0.2529], ["As", 0.125, 0.375, 0.2107], ["As", 0.375, 0.125, 0.2107], ["As", 0.125, 0.875, 0.2107], ["As", 0.375, 0.625, 0.2107], ["As", 0.625, 0.375, 0.2107], ["As", 0.875, 0.125, 0.2107], ["As", 0.625, 0.875, 0.2107], ["As", 0.875, 0.625, 0.2107], ["Ga", 0.0, 0.25, 0.1686], ["Ga", 0.25, 0.0, 0.1686], ["Ga", 0.0, 0.75, 0.1686], ["Ga", 0.25, 0.5, 0.1686], ["Ga", 0.5, 0.25, 0.1686], ["Ga", 0.75, 0.0, 0.1686], ["Ga", 0.5, 0.75, 0.1686], ["Ga", 0.75, 0.5, 0.1686], ["As", 0.125, 0.125, 0.1264], ["As", 0.375, 0.375, 0.1264], ["As", 0.125, 0.625, 0.1264], ["As", 0.375, 0.875, 0.1264], ["As", 0.625, 0.125, 0.1264], ["As", 0.875, 0.375, 0.1264], ["As", 0.625, 0.625, 0.1264], ["As", 0.875, 0.875, 0.1264], ["Ga", 0.9995, 0.0011, 0.0845], ["Ga", 0.2495, 0.252, 0.083], ["Ga", 0.0011, 0.5009, 0.0826], ["Ga", 0.2497, 0.7481, 0.0845], ["Ga", 0.5045, 0.0001, 0.0837], ["Ga", 0.7506, 0.2436, 0.0839], ["Ga", 0.5005, 0.5002, 0.0846], ["Ga", 0.7462, 0.7505, 0.0844], ["As", 0.1327, 0.3812, 0.0388], ["As", 0.3764, 0.121, 0.0415], ["As", 0.1205, 0.8707, 0.044], ["As", 0.3803, 0.6277, 0.0415], ["As", 0.6194, 0.3675, 0.0434], ["As", 0.8703, 0.1138, 0.0397], ["As", 0.6328, 0.8793, 0.0396], ["As", 0.8643, 0.6234, 0.0426], ["Ga", 0.9826, 0.2616, 0.0046], ["Ga", 0.2573, 0.9796, 0.0039], ["Ga", 0.9904, 0.7502, 0.0023], ["Ga", 0.2801, 0.4957, 0.996], ["Ga", 0.4921, 0.2531, 0.999], ["Ga", 0.7904, 0.9544, 0.9935], ["Ga", 0.4902, 0.7687, 0.0009], ["Ga", 0.7562, 0.4779, 0.0033], ["Si", 0.5446, 0.2256, 0.559], ["Ga", 0.8012, 0.7984, 0.4984], ["O", 0.5555, 0.3235, 0.5925], ["Ga", 0.596, 0.7821, 0.6938], ["O", 0.3039, 0.5066, 0.6052], ["Ga", 0.2982, 0.6718, 0.9061], ["O", 0.3329, 0.9011, 0.7602], ["Ga", 0.7691, 0.5483, 0.56], ["O", 0.5712, 0.585, 0.8893], ["Ga", 0.0842, 0.2031, 0.7547], ["Ga", 0.4216, 0.1037, 0.8535], ["N", 0.493, 0.341, 0.8951], ["Si", 0.6402, 0.6244, 0.9295], ["Si", 0.0006, 0.6208, 0.5172], ["Ga", 0.7511, 0.6301, 0.7484], ["N", 0.2285, 0.0355, 0.9514], ["Ga", 0.8399, 0.7397, 0.8193], ["O", 0.2215, 0.7233, 0.6298], ["Ga", 0.6365, 0.348, 0.9231], ["Ga", 0.1505, 0.1988, 0.503], ["O", 0.4826, 0.4657, 0.6594], ["Ga", 0.5263, 0.872, 0.4755], ["N", 0.1124, 0.8762, 0.8268], ["O", 0.7544, 0.223, 0.474], ["O", 0.4751, 0.5072, 0.8167], ["Ga", 0.9601, 0.8011, 0.7161], ["N", 0.907, 0.1106, 0.8451], ["O", 0.0726, 0.1423, 0.6564], ["O", 0.3737, 0.8147, 0.8943], ["Ga", 0.2171, 0.9664, 0.5624], ["Ga", 0.0807, 0.3737, 0.5518], ["O", 0.4201, 0.1535, 0.5648], ["O", 0.4654, 0.9621, 0.8264], ["O", 0.0341, 0.2712, 0.5947], ["Ga", 0.17, 0.8982, 0.7753], ["Ga", 0.3534, 0.9509, 0.9315], ["Ga", 0.7588, 0.4489, 0.8041], ["O", 0.0645, 0.5377, 0.7343], ["Ga", 0.7297, 0.9934, 0.5758], ["O", 0.3767, 0.8745, 0.9804], ["O", 0.906, 0.7585, 0.6092], ["O", 0.7318, 0.823, 0.661], ["Ga", 0.225, 0.5641, 0.6503], ["Ga", 0.3381, 0.0574, 0.7394], ["O", 0.2946, 0.0587, 0.6873], ["N", 0.8352, 0.89, 0.8507], ["Ga", 0.962, 0.8399, 0.5654], ["O", 0.235, 0.2855, 0.9052], ["O", 0.4887, 0.1168, 0.745], ["O", 0.6679, 0.4967, 0.9533], ["O", 0.2693, 0.8896, 0.5194], ["O", 0.5969, 0.207, 0.9556], ["O", 0.2649, 0.1384, 0.8466], ["O", 0.681, 0.2416, 0.7357], ["O", 0.2469, 0.6152, 0.7778], ["Ga", 0.5069, 0.3605, 0.841], ["Si", 0.3635, 0.5868, 0.5711], ["Ga", 0.7974, 0.9809, 0.6634], ["Ga", 0.3131, 0.5287, 0.8161], ["Ga", 0.0994, 0.5798, 0.9359], ["O", 0.8921, 0.3853, 0.8316], ["Ga", 0.7284, 0.9639, 0.745], ["Ga", 0.4404, 0.3365, 0.6315], ["O", 0.7167, 0.3779, 0.6705], ["O", 0.6403, 0.6367, 0.5455], ["N", 0.0636, 0.9467, 0.5894], ["Ga", 0.611, 0.7262, 0.5897], ["O", 0.8978, 0.852, 0.9734], ["O", 0.0675, 0.8929, 0.6793], ["Ga", 0.7542, 0.8452, 0.9057], ["N", 0.3622, 0.3761, 0.4502], ["N", 0.7203, 0.6146, 0.62], ["Si", 0.3005, 0.7557, 0.51], ["Ga", 0.5811, 0.1648, 0.6992], ["O", 0.2883, 0.3754, 0.834], ["O", 0.0263, 0.5696, 0.4736], ["O", 0.249, 0.7052, 0.4691], ["Ga", 0.6132, 0.0793, 0.92], ["O", 0.8526, 0.7555, 0.7625], ["N", 0.1874, 0.1197, 0.55], ["O", 0.854, 0.6478, 0.5214], ["N", 0.1299, 0.4342, 0.6637], ["O", 0.4873, 0.1833, 0.6567], ["O", 0.5689, 0.5133, 0.4648], ["N", 0.2758, 0.5357, 0.9381], ["O", 0.1697, 0.1668, 0.4522], ["Ga", 0.1316, 0.0366, 0.6925], ["Ga", 0.4737, 0.8575, 0.783], ["O", 0.2702, 0.6692, 0.5473], ["Ga", 0.9514, 0.5092, 0.8633], ["Si", 0.1728, 0.6332, 0.7378], ["O", 0.7193, 0.9696, 0.941], ["O", 0.4626, 0.8212, 0.6718], ["Ga", 0.355, 0.0911, 0.6369], ["O", 0.7806, 0.3238, 0.903], ["Ga", 0.7982, 0.3513, 0.7143], ["Si", 0.8208, 0.7129, 0.6435], ["O", 0.1039, 0.7665, 0.7452], ["O", 0.8723, 0.3893, 0.4449], ["N", 0.7221, 0.6162, 0.8104], ["Ga", 0.1205, 0.7283, 0.8521], ["Si", 0.4861, 0.8719, 0.8664], ["O", 0.0068, 0.2866, 0.5113], ["Ga", 0.6361, 0.5088, 0.6582], ["O", 0.253, 0.6266, 0.8544], ["O", 0.5279, 0.28, 0.5139], ["Si", 0.9519, 0.2469, 0.8277], ["O", 0.6767, 0.0913, 0.8687], ["O", 0.555, 0.7047, 0.9563], ["O", 0.7924, 0.4034, 0.5419], ["N", 0.999, 0.4755, 0.9114], ["N", 0.2992, 0.9462, 0.614], ["Ga", 0.1534, 0.1695, 0.9388], ["O", 0.6543, 0.3338, 0.8133], ["O", 0.45, 0.6866, 0.596], ["N", 0.2478, 0.3319, 0.5347], ["N", 0.6601, 0.764, 0.471], ["O", 0.9564, 0.3301, 0.7089], ["Ga", 0.9913, 0.9678, 0.8441], ["N", 0.4714, 0.012, 0.8983], ["O", 0.1655, 0.3246, 0.736], ["O", 0.6165, 0.8836, 0.586], ["O", 0.6462, 0.6312, 0.7064], ["O", 0.2555, 0.6294, 0.6999], ["O", 0.3805, 0.3591, 0.9777], ["O", 0.4796, 0.2105, 0.8181], ["Ga", 0.3849, 0.3905, 0.5045], ["Ga", 0.5668, 0.6353, 0.4968], ["Ga", 0.3731, 0.8021, 0.6282], ["O", 0.8696, 0.3755, 0.9857], ["O", 0.8963, 0.6831, 0.6839], ["O", 0.0913, 0.6347, 0.9854], ["O", 0.4101, 0.8713, 0.4336], ["Ga", 0.1397, 0.8626, 0.6306], ["Ga", 0.8561, 0.3374, 0.4982], ["Si", 0.2868, 0.2172, 0.5666], ["Si", 0.22, 0.2702, 0.8567], ["O", 0.0304, 0.5252, 0.552], ["N", 0.0094, 0.2196, 0.951], ["Ga", 0.9937, 0.1007, 0.6064], ["O", 0.9737, 0.6508, 0.8377], ["N", 0.293, 0.2457, 0.6182], ["O", 0.0425, 0.7546, 0.5276], ["O", 0.1338, 0.7247, 0.9073], ["O", 0.7963, 0.4728, 0.7516], ["O", 0.8299, 0.9059, 0.5388], ["Ga", 0.3609, 0.3927, 0.9233], ["O", 0.6722, 0.0294, 0.6967], ["N", 0.1576, 0.0555, 0.75], ["Si", 0.0757, 0.4121, 0.7098], ["O", 0.9494, 0.228, 0.7804], ["O", 0.4497, 0.7555, 0.5068], ["Si", 0.7739, 0.037, 0.8403], ["O", 0.7149, 0.0496, 0.7934], ["O", 0.869, 0.8601, 0.4483], ["O", 0.4747, 0.7544, 0.8259], ["O", 0.4361, 0.5147, 0.5373], ["Ga", 0.5744, 0.6291, 0.8374], ["Ga", 0.6058, 0.1947, 0.7833], ["Ga", 0.9149, 0.3447, 0.9322], ["N", 0.833, 0.0521, 0.616], ["N", 0.5531, 0.0303, 0.4652], ["Ga", 0.6182, 0.1525, 0.4909], ["O", 0.0808, 0.2741, 0.8456], ["O", 0.6492, 0.1251, 0.5494], ["O", 0.6048, 0.849, 0.7484], ["Ga", 0.1388, 0.2916, 0.6373], ["O", 0.8699, 0.945, 0.7165], ["O", 0.7653, 0.6898, 0.919], ["O", 0.6174, 0.8296, 0.8758]]}, "definitions": "The barrier for holes is the channel's valence edge less the insulator's, and that for electrons is the insulator's conduction edge less the channel's. By our own rule, the glass's valence edge passes over one filled level for every 20 anions, which in oxides usually puts it 0.2 to 0.7 eV under the highest, and with nitrogen can put it further. Its conduction edge passes over up to as many empty levels that are spread over fewer than ten atoms.", "run_times": ["r²SCAN and HSE06 on the channel's crystal in our DFT code (8 atoms): 46 s on 16 vCPUs (Intel Xeon).", "melt, quench and vibrations of the glass with PET-MAD, 6 runs (125 atoms): 1,916 to 2,799 s each on 4 vCPUs (AMD EPYC).", "r²SCAN relaxation of the glass in our DFT code, 6 runs (125 atoms): 270 to 774 s each on 16 vCPUs (AMD EPYC, Intel Xeon).", "levels of the glass in our DFT code, once with HSE06 and twice with dielectric-dependent PBE0, 6 runs (125 atoms): 382 to 780 s each on 16 vCPUs (AMD EPYC).", "melt and quench of the insulator on the channel with PET-MAD, 10 runs (258 atoms): 721 to 1,705 s each on 16 vCPUs (AMD EPYC, Intel Xeon).", "r²SCAN relaxation of the stack in our DFT code, 10 runs (258 atoms): 354 to 701 s each on 16 vCPUs (AMD EPYC, Intel Xeon)."]}